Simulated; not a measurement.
{"formula": "CoPt3", "space_group": "Pm-3m", "property": "relaxed structure and ground state", "method": {"name": "OFR2", "program": "VASP 6.6.1", "in_general": "The crystal is relaxed with density functional theory in VASP, a plane-wave PAW code, using OFR2, a meta-GGA functional that takes the density's Laplacian in place of the orbitals' kinetic energy, with spin. DFT starts from a learned potential's guess (PET-MAD or PET-OMat) where that lies near the starting structure, and from the starting structure too where the guess goes far. A few collinear magnetic orders are tried wherever a moment survives, and the relaxation keeps the starting symmetry unless such an order lowers it. All this is at 0 K, for perfectly ordered crystals, without zero-point energy, spin–orbit coupling, a Hubbard U or long-range dispersion forces. VASP gives the energies, forces and stresses, and our own optimiser moves the atoms and the cell, with the stress corrected for the finite cutoff. In our tests 14 of 17 magnets with up to four atoms gave a result, for 4 to 38 core-hours each, and most larger ones hadn't after three hours on 16 CPUs. Its stress missed its energy's slope by enough to move the volumes of elemental H, Mn and Fe by 4 to 5%, and its forces on Zr were noisy by up to 0.08 eV/Å. Two elements that it doesn't take here converged in it to energies that seem too low by over 0.1 eV per atom, and a compound could do the same.", "caveats": ["In our tests this functional took one or more elements, which it isn't run on, to energies that seem too low by over 0.1 eV per atom. A compound could do the same."]}, "caution": "Some of these results are doubtful; see the notes after them.", "structure": {"cell": {"a": 3.848}, "sites": [["Co", "1a", 0, 0, 0], ["Pt", "3c", 0, 0.5, 0.5]], "relaxed_in": "OFR2", "starting_structure": "a measured one from the Crystallography Open Database", "before_relaxation": {"space_group": "Pm-3m", "cell": {"a": 3.831}, "sites": [["Co", "1a", 0, 0, 0], ["Pt", "3c", 0, 0.5, 0.5]]}}, "values": {"volume_Å3_per_atom": 14.24, "density_g_per_cm3": 18.77, "formation_energy_eV_per_atom": -0.085, "band_gap_eV": 0.0, "magnetic_order": "ferromagnetic", "net_spin_moment_μB_per_formula_unit": 2.78, "largest_atomic_spin_moment_μB": 2.13}, "measured": ["Measured at an unlisted temperature: a = 3.831 Å (Geisler and Martin, Journal of Applied Physics 23, 375, 1952; COD 1524398). The relaxed volume is 1.3% larger."], "notes_on_the_results": {"notes": ["Relaxed CoPt₃: space group Pm-3m, 4 atoms in the primitive cell, 14.24 Å³ per atom, 18.77 g/cm³", "Neighbours: Co has 12 Pt at 2.72 Å [cuboctahedron]. Pt has 4 Co at 2.72 Å and 8 Pt at 2.72 Å [cuboctahedron]. The shortest Co–Co distance is 3.85 Å.", "Formation energy: −0.085 eV per atom, from ferromagnetic hcp Co (space group P6_3/mmc) and fcc Pt (space group Fm-3m).", "Magnetism: ferromagnetic, with a net moment of 2.78 μB per formula unit (μ₀M = 0.570 T). The moments within atomic spheres, whose radii are about 0.4 of each atom's shortest bond and so grow with it, are Co 2.13, Pt 0.24 μB.", "This is the lowest state found from five collinear starts. On the structure relaxed from parallel spins, rougher runs with fewer k-points give the states these energies in meV per Co, by the share of Co–Co pairs that are opposed: 1/3 at 3.85 Å, −22; parallel, 0; all at 3.85 Å, +33; 2/3 at 3.85 Å, +92. With each relaxed and with the full k-points, the best other state lies 23 meV per Co higher. The list leaves out the state without moments, which lies at +598.", "The list's differences are far larger than the final runs', so its states probably have other fillings of the orbitals, and those differences aren't couplings of the spins.", "Band gap (OFR2): none, so it is a metal. The density of states at the Fermi level, averaged over about 0.1 eV, is 0.92 per eV per atom. Its spin polarisation is 19%, in favour of the minority spin."]}, "run_times": {"this_calculation": ["VASP, OFR2 single point, 7 runs (light settings): from 37 s (4 atoms, 500 k-points) to 13 min (8 atoms, 6×6×6 k-mesh, spin-polarised) on 4 vCPUs, summing to 41 min.", "VASP, OFR2 single point, 3 runs (8 atoms, spin-polarised): from 12 min to 22 min (both of those: 384 k-points) on 16 vCPUs (AMD EPYC), summing to 55 min.", "The learned potential PET-OMat, finite-difference Hessian to precondition DFT's relaxation, 5 runs: from 7 s (4 atoms) to 14 s (8 atoms) on 4 vCPUs, summing to 51 s.", "VASP, OFR2 relaxation, 5 runs (spin-polarised): from 3.0 min (4 atoms, 500 k-points, 3 steps) to 41 min (8 atoms, 384 k-points, 3 steps) on 16 vCPUs, summing to 1.7 h.", "VASP, OFR2 relaxation (8 atoms, 1,024 k-points, spin-polarised, 3 steps): 23 min on 32 vCPUs (AMD EPYC).", "VASP, OFR2 single point with band energies (4 atoms, 2,048 k-points, bands at 85 k-points, spin-polarised): 3.1 min on 16 vCPUs (AMD EPYC).", "Together these used 58 vCPU-hours."]}}